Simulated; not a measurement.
{"formula": "CaAg2Au2", "space_group": "I4/mmm", "property": "orbital make-up of the electronic states", "method": {"name": "r²SCAN, with Löwdin's projections of the states", "program": "our DFT code", "known_error": "In our tests on 61 crystals, our DFT code and VASP agreed within 0.05 eV on a centre and 1 point on a share nine times in ten, but another choice of orbitals often changes a share by 10 to 60% of itself, and typically moves a centre by 0.1 eV, or by 0.3 for an early metal's d and 0.7 for a metal's p."}, "notes": ["Our DFT code projects the states on free atoms' orbitals, made orthogonal by Löwdin's method, and our own script averages over energy, so counts and shares are approximate.", "A shell's centre is the mean energy of the middle 80% of its filled states, over all its element's atoms, and its marks are the means around their 10% and 90% points. Its count includes its share of the bonds, so a formally empty shell has one too.", "Energies are from the Fermi level, and states are counted down to −12 eV. A shell may have gaps between its marks, so its centre is a mean and needn't be a level. Weight in a distant band can pull a mark far out, and the centre too.", "Densities of states are of both spins, and are converged to about 5%, except beside narrow peaks and in dips. Those at the Fermi level are averaged over about 0.1 eV, so beside a steep edge they take in its tail.", "The empty d shell of Ca is projected on for the shares, and not for the counts.", "The d shell of Ca is wide enough to take in part of the neighbours' states, so its weight at the Fermi level can be too high.", "These states are calculated without spin–orbit coupling, which would split Au 5d."], "caution": "Some of these results are doubtful; see the notes after them.", "structure": {"cell": {"a": 3.985, "c": 13.405}, "sites": [["Ca", "2a", 0, 0, 0], ["Ag", "4d", 0, 0.5, 0.25], ["Au", "4e", 0, 0, 0.3994]], "relaxed_in": "r²SCAN", "starting_structure": "a calculated one from the Alexandria database"}, "values": {"filled_shells": {"Ag 4d": {"electrons_per_atom": 9.9, "centre_eV": -4.68, "lower_mark_eV": -6.0, "upper_mark_eV": -3.2}, "Au 5d": {"electrons_per_atom": 9.8, "centre_eV": -4.6, "lower_mark_eV": -5.9, "upper_mark_eV": -3.2}}, "states_at_the_fermi_level_per_eV_per_atom": 0.35, "mean_states_per_eV_per_atom_in_ranges_from_the_fermi_level": {"−1.5 to 0 eV": 0.24, "−0.3 to 0 eV": 0.3, "0 to 0.3 eV": 0.37, "0 to 1.5 eV": 0.39}, "shares_at_the_fermi_level_percent": {"Ca 3d": 18, "Au 5d": 7, "Ag 4d": 6, "the rest": 69}, "states_at_the_fermi_level_per_eV_per_atom_of_its_element": {"Ca 3d": 0.32, "Ag 4d": 0.049, "Au 5d": 0.057}}, "ground_state": {"method": "r²SCAN", "program": "our DFT code", "energy_above_hull_meV_per_atom": 56, "magnetic_order": "none"}, "notes_on_the_results": {"notes": ["Within 1.5 eV of the Fermi level the density of states, per eV and atom and averaged over about 0.1 eV, is highest (0.41) at +1.05 eV. Within 1.5 eV of the Fermi level it is lowest (0.20) at −0.70 eV.", "The rest of the states lies in shells that aren't named, such as most elements' outer s, or in no orbital, as between the atoms. At the Fermi level it is so large that the named shells are a poor description. Most metals' empty p shells aren't projected on, so their neighbours' counts and shares take in part of that weight."]}, "run_times": {"this_property": ["Our DFT code, r²SCAN single point with density of states, 2 runs (5 atoms, 9×9×9 k-mesh, 17×17×17 k-mesh for the density of states): 12 to 13 s each on 16 vCPUs (AMD EPYC).", "Of these, the runs added for the analysis of the shells (methods run: r²SCAN) used 3.5 vCPU-minutes.", "Of these, the runs added for the analysis of the Fermi level (methods run: r²SCAN) used 3.2 vCPU-minutes.", "A calculation may also rest on runs that weren't added for it."]}}